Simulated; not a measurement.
{"formula": "CaYCuSe2S", "space_group": "Cmcm", "property": "lattice thermal conductivity", "of": {"temperature_K": 300}, "method": {"name": "harmonic phonons by finite displacements in r²SCAN", "program": "Our DFT code for the forces and phonopy 4.13 for the interpolation, with our own scripts for the force constants and sums", "known_error": "In our tests of r²SCAN, 11 of 136 crystals with a measured structure had an imaginary mode, and in 7 crystals whose lowest mode was at 20i to 73i cm⁻¹, VASP's lay within 9 cm⁻¹ of it."}, "notes": ["Wavevectors q are in the reciprocal axes of the conventional cell. After ≡ comes the shortest equivalent one.", "The remaining notes are on the crystal's structure and ground state.", "r²SCAN puts Cu's and Ag's filled d levels too high, so such a compound's gap is typically 0.6 to 1.1 eV too narrow, and can close."], "caution": "Some of these results are doubtful; see the notes after them.", "values": {"conductivity_W_per_m_K": null}, "structure": {"cell": {"a": 3.955, "b": 12.994, "c": 10.314}, "sites": [["Ca", "4c", 0, 0.2578, 0.25], ["Y", "4a", 0, 0, 0], ["Cu", "4c", 0, 0.5211, 0.25], ["Se", "8f", 0, 0.3546, 0.5721], ["S", "4c", 0, 0.92, 0.25]], "relaxed_in": "r²SCAN", "starting_structure": "a calculated one from the Open Quantum Materials Database"}, "ground_state": {"method": "r²SCAN", "program": "our DFT code", "energy_above_hull_meV_per_atom": 1, "magnetic_order": "none"}, "notes_on_the_results": {"notes": ["No conductivity was calculated, since the Boltzmann equation needs every phonon to be real.", "There are imaginary modes at 1 of the 6 wavevectors that were calculated. The lowest calculated mode is 16i cm⁻¹ at the zone-boundary point q = (1, 0, 0) ≡ (0, 1, 0). It has 48% of its kinetic energy on Se, 22% on Y and 21% on Ca, and moves the atoms mostly along c. Ca moves furthest. So the crystal would probably distort at 0 K, unless zero-point motion prevents it. Heat can make such a structure stable, which harmonic phonons can't show."]}, "run_times": {"this_property": ["Our DFT code, r²SCAN single point, 15 runs (12 atoms, 96 k-points): 20 to 43 s each on 4 vCPUs (AMD EPYC), summing to 8.6 min.", "Our DFT code, r²SCAN single point, 40 runs (24 atoms, 48 k-points): 19 to 35 s each on 16 vCPUs (AMD EPYC), summing to 19 min.", "Our DFT code, r²SCAN DFPT permittivity and Born charges with their ground state (12 atoms, 81 k-points, further k-points of its own for the field's response): 52 s on 16 vCPUs (AMD EPYC).", "phonopy, phonon spectrum and thermal properties from given force constants (12 atoms): 3 s on 4 vCPUs (AMD EPYC).", "phonopy, phonon density of states from given force constants (12 atoms): 2 s on 4 vCPUs (AMD EPYC).", "Together these used 5.8 vCPU-hours."]}}